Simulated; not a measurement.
{"formula": "Tl2ZnGeSe4", "space_group": "I-42m", "property": "relaxed structure and formation energy", "method": {"name": "r²SCAN+rVV10", "program": "our DFT code"}, "notes": ["A learned potential took the relaxation's first steps, and DFT finished it. No distortion of lower symmetry was looked for, except any that an order of spins or orbitals brings, so the crystal may be unstable against one.", "The values with spin–orbit coupling rest on a further run, with no atom moved. All the others leave it out. In our tests on six compounds, our DFT code and VASP differed by 0.01 eV per atom on average in the coupling's effect on the formation energy.", "The hull is built from a list of measured and predicted phases of these elements, in the same method. Most of those were relaxed by a learned potential and then loosely by DFT, which in a few left the potential's cell as it was.", "Without spin–orbit coupling, which lowers free atoms of Tl, Pb, Bi and Po, the cohesive energy is too high.", "Our list of phases has no other structure of this formula, so none was compared.", "Without spin–orbit coupling, a narrow gap in r²SCAN+rVV10 of a compound of Sb, Te, Hg or Tl can be too wide as well as too narrow.", "With spin–orbit coupling a gap in r²SCAN+rVV10 is usually too narrow, so it needn't be nearer the real one than the gap without."], "structure": {"cell": {"a": 8.005, "c": 6.439}, "sites": [["Tl", "4c", 0, 0.5, 0], ["Zn", "2a", 0, 0, 0], ["Ge", "2b", 0, 0, 0.5], ["Se", "8i", 0.1615, 0.1615, 0.2633]], "relaxed_in": "r²SCAN+rVV10", "before_relaxation": {"source": "a calculated one, made by putting other elements into a structure from the Materials Project or the Crystallography Open Database and relaxing it with the learned potential PET-OMat", "space_group": "I-42m", "cell": {"a": 8.203, "c": 6.579}, "sites": [["Tl", "4c", 0, 0.5, 0], ["Zn", "2a", 0, 0, 0], ["Ge", "2b", 0, 0, 0.5], ["Se", "8i", 0.1589, 0.1589, 0.2636]]}}, "values": {"formation_energy_eV_per_atom": -0.536, "energy_above_hull_meV_per_atom": 0, "cohesive_energy_eV_per_atom": 3.19, "band_gap_eV": 0.72, "gap_is_direct": true, "least_direct_gap_eV": 0.72, "density_g_per_cm3": 6.94, "volume_Å3_per_atom": 25.79, "magnetic_order": "none", "formation_energy_with_spin_orbit_eV_per_atom": -0.499, "band_gap_with_spin_orbit_eV": 0.51, "least_direct_gap_with_spin_orbit_eV": 0.51, "dimensions_of_bonding": 3, "is_polar": false, "nearest_neighbours_Å": {"Ge–Se": 2.38, "Zn–Se": 2.49, "Tl–Tl": 3.22}, "neighbours": {"Tl": "2 Tl at 3.22 Å and 8 Se (4 at 3.37 and 4 at 3.45 Å)", "Zn": "4 Se at 2.49 Å [ZnSe₄ tetrahedron, angles 94 to 118°]", "Ge": "4 Se at 2.38 Å [GeSe₄ tetrahedron, angles 100 to 114°]", "Se": "1 Ge at 2.38 Å, 1 Zn at 2.49 Å (Ge–Se–Zn 83°) and 4 Tl (2 at 3.37 and 2 at 3.45 Å)"}, "shortest_distances_of_other_pairs_Å": {"Zn–Ge": 3.22}, "lowest_mixture_of_other_formulas": [{"formula": "Tl2GeSe3", "space_group": "P-1", "share_of_atoms": 0.75, "formation_energy_eV_per_atom": -0.432, "structure_is_from": "the Materials Project"}, {"formula": "ZnSe", "space_group": "F-43m", "share_of_atoms": 0.25, "formation_energy_eV_per_atom": -0.828, "structure_is_from": "the Materials Project"}], "energy_above_that_mixture_meV_per_atom": -5}, "notes_on_the_results": {"notes": ["Through its 8 Se, Tl shares faces with 2 Tl, edges with 4 Tl, 2 Zn and 2 Ge, and corners with 8 Tl, 4 Zn and 4 Ge. Through its 4 Se, Zn shares edges with 4 Tl and 2 Ge, and corners with 8 Tl. Through its 4 Se, Ge shares edges with 4 Tl and 2 Zn, and corners with 8 Tl.", "The formation energy is relative to hcp Tl, hcp Zn, diamond Ge and trigonal Se.", "No moments survive from a start with parallel spins.", "The band gap is direct, at the zone-boundary point k = (1, 0, 0). Here k is in the reciprocal axes of the conventional cell."], "on_the_method": {"known_error": "On compounds with a large volume per atom in our tests, it missed measured formation enthalpies by 0.06 eV per atom and volumes by 1.7% on average. Its competing phases and elements may have used any of our builds. Put on one zero, their energies agreed within 0.13 meV per atom in nine of ten, but about one magnetic run in fifty ended in another state."}}, "run_times": {"relaxation_and_ground_state": ["The learned potential PET-MAD, first guess at the structure, which DFT may not use (8 atoms): 12 s on 4 vCPUs (Intel Xeon).", "Our DFT code, r²SCAN+rVV10 single point, 2 runs (8 atoms): 13 s (4×4×4 k-mesh) and 16 s (45 k-points, spin-polarised) on 4 vCPUs (Intel Xeon).", "Our DFT code, r²SCAN+rVV10 relaxation (8 atoms, 45 k-points, 6 steps): 16 s on 4 vCPUs (Intel Xeon).", "Our DFT code, r²SCAN+rVV10 relaxation (8 atoms, 192 k-points, 4 steps): 11 s on 16 vCPUs (Intel Xeon).", "Our DFT code, r²SCAN+rVV10 single point with band energies (8 atoms, 5×5×5 k-mesh, bands at 95 k-points): 18 s on 16 vCPUs (Intel Xeon).", "Our DFT code, r²SCAN+rVV10 single point with band energies, 2 runs (8 atoms, 5×5×5 k-mesh): 22 s (bands at 18 k-points) and 31 s (bands at 21 k-points) on 4 vCPUs (Intel Xeon).", "Our DFT code, r²SCAN+rVV10+SOC single point with band energies, 2 runs (8 atoms, 4×4×4 k-mesh): 13 s (with a search for the band edges over many further k-points) and 15 s (bands at 9 k-points) on 16 vCPUs (Intel Xeon).", "Together these used 23 vCPU-minutes."]}}